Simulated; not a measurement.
{"formula": "Ba2CrO3Cl", "space_group": "P4/nmm", "property": "magnetocrystalline anisotropy and orbital moments", "method": {"name": "r²SCAN with spin–orbit coupling, in the projected form, by second variation", "program": "dft", "known_error": "Our tests hardly cover such a crystal, and so don't give its error. r²SCAN has no unique form for spins that can tilt. On 60 random magnets with small cells, in the DFT code but with older PAW data and coarser k-meshes, the spin–orbit part in its multicollinear form, which we trust less, differed from the projected form's by a median of 21%, and had the other sign for 6. In the projected form, second variation came within 10% of self-consistent runs for 56 of the 58 of those that had both."}, "notes": ["These values belong to the calculated collinear order, which may well not be the real one, and another order would have others.", "The anisotropy is for 0 K, and includes the dipolar energy. We haven't tested the orbital moments against measurements.", "An element's sites are numbered as they come in the structure.", "The remaining notes are on the crystal's structure and ground state.", "In our tests on oxides, the gap in r²SCAN with a U missed measured ones by 0.5 eV on average, and was about as often too wide as too narrow.", "r²SCAN+U can choose the wrong magnetic order, or give one to a crystal that really has none."], "caution": "Some of these results are doubtful; see the notes after them.", "structure": {"origin_choice": 2, "cell": {"a": 4.063, "c": 15.013}, "sites": [["Ba", "2c", 0.25, 0.25, 0.0956], ["Ba", "2c", 0.25, 0.25, 0.3445], ["Cr", "2c", 0.25, 0.25, 0.7916], ["O", "2c", 0.25, 0.25, 0.9162], ["O", "4f", 0.75, 0.25, 0.2266], ["Cl", "2c", 0.25, 0.25, 0.577]], "relaxed_in": "r²SCAN+U (U = 1 eV on Cr)", "starting_structure": "a calculated one from the Open Quantum Materials Database"}, "values": {"anisotropy_constant_MJ_per_m3": -0.042, "anisotropy_energy_meV_per_magnetic_atom": -0.033, "easy_plane_at_right_angles_to": "c", "direction_is_clear_of_the_known_error": false, "orbital_moments_μB": {"spins along c": {"Cr": -0.025, "O1": -0.001}, "spins along a": {"Cr": -0.026, "O1": 0.003}}}, "ground_state": {"method": "r²SCAN+U", "program": "dft", "energy_above_hull_meV_per_atom": 0, "magnetic_order": "antiferromagnetic", "kind_of_order_is_decided_in_this_method": false}, "notes_on_the_results": {"notes": ["In the calculated order, spins are parallel out to 5.75 Å, and opposed in all of the Cr–Cr pairs at 6.89 Å and in none at 8.13 Å. The real crystal's pattern can be another.", "These values may be far off, even in sign, since it is an insulator whose Cr has 3 of one spin's d orbitals, and none of the other's, over 80% full, but doesn't lie in an octahedron of anions.", "Spin–orbit coupling is added to the collinear state by second variation. In r²SCAN the spin moments within atomic spheres are Cr ±2.29, O1 ±0.03, O2 ±0.03 μB. This calculation leaves out the U, so its moments and gap differ from the ground state's. Without spin–orbit coupling, and on a rough k-mesh, the gap is about 1.6 eV.", "The spins come out lying in the plane at right angles to c. Along c they cost 0.0327 meV per magnetic atom more, so K = −0.042 MJ/m³. K is less than semilocal functionals usually miss by in an insulator, so which direction is easier isn't settled.", "In meV per magnetic atom, the energy along a less that along c is made of +0.017 from spin–orbit coupling in second variation and −0.049 from the dipolar fields between the atoms (without a sample's shape). Half the change in each element's spin–orbit energy is Ba +0.001, Cr +0.014, O +0.002, Cl +0.000. That splits what two elements cause together equally between them, and would add up to the first part if second order were exact.", "Orbital moments are means over a site's atoms, projected on orthogonalised (Löwdin) atomic orbitals, in second variation, and positive where parallel to the atom's spin.", "The dipolar part is summed over the spin density of the run without spin–orbit coupling. It leaves out each atom's field on itself, taking an atom to be all the points that lie nearest to it.", "In its projected form, r²SCAN sees the spin density only along the direction that is being tested, so a tilt of the spins away from that direction has no exchange field.", "The finest k-mesh has 288 points, with a smearing of 0.05 eV. The directions are compared by their free energies at that smearing. The PAW data and the cutoff, of 594 eV, are the defaults of the DFT code.", "The remaining notes are on the crystal's structure and ground state.", "The magnetic order is undecided, since the lowest states are too close to rank with confidence."]}, "run_times": {"this_property": ["r²SCAN single point (14 atoms, 36 k-points, spin-polarised): 18 s on 4 vCPUs (Intel Xeon).", "NumPy and SciPy, dipolar sum over the spin density: 11 s on 4 vCPUs (Intel Xeon).", "r²SCAN single point with force-theorem magnetic anisotropy, continued from the converged state, 2 runs (14 atoms, 36 k-points, spin-polarised): 59 s and 2.1 min (288-point k-mesh for the non-self-consistent bands) on 4 vCPUs (Intel Xeon).", "Together these used 14 vCPU-minutes."]}}